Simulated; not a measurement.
{"formula": "NaTlPb2I6", "space_group": "R3", "property": "orbital make-up of the electronic states", "method": {"name": "r²SCAN+rVV10, with Löwdin's projections of the states", "program": "our DFT code", "known_error": "In our tests on 61 crystals, our DFT code and VASP agreed within 0.05 eV on a centre and 1 point on a share nine times in ten, but another choice of orbitals often changes a share by 10 to 60% of itself, and typically moves a centre by 0.1 eV, or by 0.3 for an early metal's d and 0.7 for a metal's p."}, "notes": ["Our DFT code projects the states on free atoms' orbitals, made orthogonal by Löwdin's method, and our own script averages over energy, so counts and shares are approximate.", "A shell's centre is the mean energy of the middle 80% of its filled states, over all its element's atoms, and its marks are the means around their 10% and 90% points. Its count includes its share of the bonds, so a formally empty shell has one too.", "Energies are from the valence-band top, and states are counted down to −17 eV. A shell may have gaps between its marks, so its centre is a mean and needn't be a level. Weight in a distant band can pull a mark far out, and the centre too.", "The shares of the highest filled and the lowest empty state are means over any states that are degenerate with them. Those within 0.3 eV can differ, since a flatter band nearby can outweigh that state.", "The rest of the states lies in shells that aren't named, such as most elements' outer s, or in no orbital, as between the atoms. Most metals' empty p shells aren't projected on, so their neighbours' counts and shares take in part of that weight.", "These states are calculated without spin–orbit coupling, which would split I 5p, Pb 6p and Tl 6p.", "The remaining notes are on the crystal's structure and ground state.", "Without spin–orbit coupling, the gap in r²SCAN+rVV10 of a halide of Tl or Pb is typically about 10% too narrow.", "With spin–orbit coupling a gap in r²SCAN+rVV10 is usually too narrow, so it needn't be nearer the real one than the gap without."], "structure": {"cell": {"a": 8.169, "c": 22.181}, "sites": [["Na", "3a", 0, 0, 0], ["Tl", "3a", 0, 0, 0.4924], ["Pb", "3a", 0, 0, 0.1896], ["Pb", "3a", 0, 0, 0.683], ["I", "9b", 0.0106, 0.3407, 0.264], ["I", "9b", 0.0497, 0.7013, 0.7608]], "relaxed_in": "r²SCAN+rVV10", "starting_structure": "a calculated one from the Alexandria database"}, "values": {"filled_shells": {"Tl 6s": {"electrons_per_atom": 2.0, "centre_eV": -3.89, "lower_mark_eV": -4.8, "upper_mark_eV": -0.3}, "Tl 6p": {"electrons_per_atom": 1.0, "centre_eV": null, "lower_mark_eV": null, "upper_mark_eV": -1.2}, "Pb 6s": {"electrons_per_atom": 2.0, "centre_eV": -7.13, "lower_mark_eV": -9.0, "upper_mark_eV": -1.9}, "Pb 6p": {"electrons_per_atom": 1.6, "centre_eV": null, "lower_mark_eV": null, "upper_mark_eV": -1.6}, "I 5p": {"electrons_per_atom": 5.4, "centre_eV": -1.55, "lower_mark_eV": -3.0, "upper_mark_eV": -0.6}}, "shares_within_0.3_eV_of_the_valence_band_top_percent": {"I 5p": 77, "Tl 6s": 16, "Pb 6s": 5, "Pb 6p": 1, "the rest": 1}, "shares_within_0.3_eV_of_the_conduction_band_bottom_percent": {"Pb 6p": 74, "I 5p": 10, "Tl 6p": 3, "the rest": 13}, "shares_of_the_highest_filled_state_percent": {"I 5p": 76, "Pb 6s": 21, "Tl 6s": 1, "Tl 6p": 1, "the rest": 1}, "shares_of_the_lowest_empty_state_percent": {"Pb 6p": 79, "I 5p": 9, "Tl 6p": 1, "the rest": 11}}, "ground_state": {"method": "r²SCAN+rVV10", "program": "our DFT code", "energy_above_hull_meV_per_atom": 47, "magnetic_order": "none"}, "notes_on_the_results": {"notes": ["Part of Tl 6p lies far down, among the s bands, which pull its lower mark down to −11.9 eV, and can pull its centre too, which comes out at −3.54 eV, so neither is given as a value.", "Part of Pb 6p lies far down, among the s bands, which pull its lower mark down to −11.4 eV, and can pull its centre too, which comes out at −3.42 eV, so neither is given as a value."]}, "run_times": {"this_property": ["Our DFT code, r²SCAN+rVV10 single point with density of states (10 atoms, 4×4×4 k-mesh, 9×9×9 k-mesh for the density of states): 67 s on 16 vCPUs (Intel Xeon)."]}}